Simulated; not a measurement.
{"formula": "FeSbO2Cl", "space_group": "P1", "property": "Bader charges", "method": {"name": "r²SCAN+U+rVV10 (U = 2.5 eV on Fe), with Bader's analysis of the density", "program": "our DFT code", "known_error": "In our tests on over 100 crystals, our DFT code's and VASP's mean charges of an element differed by 0.01 e in the median, and by about 0.3 e at most, in perchlorates, where our DFT code's match a calculation with all the electrons."}, "notes": ["A Bader charge is not an oxidation state: in a salt it's usually smaller, and in an alloy it also counts how the atoms share the space.", "Our own script averages the atoms' charges, and gives any maximum of the density on a bond between two like atoms of a non-metal or metalloid to those atoms.", "The values leave out spin–orbit coupling.", "The remaining notes are on the crystal's structure and ground state.", "In our tests on oxides, the gap in r²SCAN with a U missed measured ones by 0.5 eV on average, and was about as often too wide as too narrow.", "r²SCAN+U+rVV10 can choose the wrong magnetic order, or give one to a crystal that really has none.", "With a U, an order of the d orbitals can distort a crystal far more than it really does."], "values": {"mean_charges_e": {"Fe": 1.45, "Sb": 1.94, "O": -1.32, "Cl": -0.75}, "mean_basin_volumes_Å3": {"Fe": 10.6, "Sb": 18.9, "O": 12.7, "Cl": 25.3}}, "structure": {"cell": {"a": 3.823, "b": 5.776, "c": 7.473, "alpha": 103.87, "beta": 90.15, "gamma": 90.25}, "sites": [["Fe", "1a", 0, 0, 0], ["Fe", "1a", 0.4952, 0.6642, 0.1476], ["Sb", "1a", 0.4887, 0.6445, 0.6716], ["Sb", "1a", 0.9902, 0.0194, 0.4766], ["O", "1a", 0.488, 0.847, 0.9322], ["O", "1a", 0.4886, 0.8578, 0.4753], ["O", "1a", 0.985, 0.8167, 0.2164], ["O", "1a", 0.9894, 0.8064, 0.6737], ["Cl", "1a", 0.4802, 0.2929, 0.2474], ["Cl", "1a", 0.9821, 0.3709, 0.9002]], "relaxed_in": "r²SCAN+U+rVV10 (U = 2.5 eV on Fe)", "starting_structure": "a calculated one from the Alexandria database"}, "ground_state": {"method": "r²SCAN+U+rVV10", "program": "our DFT code", "energy_above_hull_meV_per_atom": 28, "magnetic_order": "antiferromagnetic"}, "notes_on_the_results": {"notes": ["The remaining notes are on the crystal's structure and ground state.", "The crystal's structure is within 0.1 Å of space group P2_1.", "The crystal's relaxation began in space group P2_1/m with 10 atoms in the primitive cell, and didn't keep that symmetry."]}, "run_times": {"this_property": ["Our DFT code, r²SCAN+U+rVV10 single point with Bader charges (20 atoms, 120 k-points, spin-polarised): 1.9 min on 16 vCPUs (Intel Xeon)."]}}